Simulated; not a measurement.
{"formula": "PbIn2Br6", "space_group": "R3", "property": "relaxed structure and formation energy", "method": {"name": "r²SCAN+rVV10", "program": "dft"}, "notes": ["A learned potential took the relaxation's first steps, and DFT finished it. No distortion of lower symmetry was looked for, except any that an order of spins or orbitals brings, so the crystal may be unstable against one.", "The values with spin–orbit coupling rest on a further run, with no atom moved. All the others leave it out. In our tests on four compounds of Pb, formation energies lay 0.12 eV per atom below measured enthalpies on average without the coupling, and 0.03 below with it.", "The hull is built from a list of measured and predicted phases of these elements, in the same method. Most of those were relaxed by a learned potential and then loosely by DFT, which in a few left the potential's cell as it was.", "Without spin–orbit coupling, which lowers free atoms of Tl, Pb, Bi and Po, the cohesive energy is too high.", "A label such as In1 counts that element's sites, in the structure's order.", "The formation energy is relative to fcc Pb, fcc In and solid Br₂.", "Our list of phases has no other structure of this formula, so none was compared.", "Without spin–orbit coupling, the gap in r²SCAN+rVV10 of a halide of Tl or Pb is typically about 10% too narrow."], "values": {"formation_energy_eV_per_atom": -0.938, "energy_above_hull_meV_per_atom": 30, "cohesive_energy_eV_per_atom": 2.86, "band_gap_eV": 2.17, "gap_is_direct": false, "least_direct_gap_eV": 2.67, "density_g_per_cm3": 5.25, "volume_Å3_per_atom": 32.18, "magnetic_order": "none", "formation_energy_with_spin_orbit_eV_per_atom": -0.903, "band_gap_with_spin_orbit_eV": 2.14, "least_direct_gap_with_spin_orbit_eV": 2.3, "dimensions_of_bonding": 3, "is_polar": true, "nearest_neighbours_Å": {"In–Br": 2.65, "Pb–Br": 2.99}, "neighbours": {"Pb": "6 Br (3 at 2.99 and 3 at 3.17 Å)", "In1": "6 Br (3 at 2.65 and 3 at 2.72 Å) [InBr₆ octahedron, angles 85 to 93°]", "In2": "6 Br (3 at 3.27 and 3 at 3.39 Å)", "Br1": "2 In at 2.65 and 3.39 Å and 1 Pb at 3.17 Å", "Br2": "2 In at 2.72 and 3.27 Å and 1 Pb at 2.99 Å"}, "shortest_distances_of_other_pairs_Å": {"Pb–In": 3.78}, "lowest_mixture_of_other_formulas": [{"formula": "Pb2InBr5", "space_group": "P2_1/c", "share_of_atoms": 0.444, "formation_energy_eV_per_atom": -0.985, "structure_is_by_analogy": true}, {"formula": "InBr3", "space_group": "C2/m", "share_of_atoms": 0.407, "formation_energy_eV_per_atom": -1.007, "structure_is_from": "the Materials Project"}, {"formula": "In7Br9", "space_group": "Pa-3", "share_of_atoms": 0.148, "formation_energy_eV_per_atom": -0.812, "structure_is_from": "the Materials Project"}], "energy_above_that_mixture_meV_per_atom": 30}, "structure": {"cell": {"a": 7.402, "c": 18.314}, "sites": [["Pb", "3a", 0, 0, 0], ["In", "3a", 0, 0, 0.2066], ["In", "3a", 0, 0, 0.4799], ["Br", "9b", 0.0016, 0.5893, 0.9517], ["Br", "9b", 0.1057, 0.3431, 0.7809]], "relaxed_in": "r²SCAN+rVV10", "before_relaxation": {"source": "a calculated one from the Alexandria database", "space_group": "R3", "cell": {"a": 7.707, "c": 19.115}, "sites": [["Pb", "3a", 0, 0, 0], ["In", "3a", 0, 0, 0.1996], ["In", "3a", 0, 0, 0.4922], ["Br", "9b", 0.0177, 0.615, 0.9431], ["Br", "9b", 0.0951, 0.3599, 0.7749]]}}, "notes_on_the_results": {"notes": ["Through its 6 Br, Pb shares a face with 1 In, and corners with 9 In. Through its 6 Br, In1 shares a face with 1 Pb, edges with 3 In, and corners with 3 Pb. Through its 6 Br, In2 shares edges with 3 In, and corners with 6 Pb.", "No moments survive from a start with parallel spins.", "The band gap is indirect, from a point near k = (0.06, 0.15, 1.46) to Γ. The least direct gap lies at a point near k = (0.11, 0.06, 0.06). Here k is in the reciprocal axes of the conventional cell."], "on_the_method": {"known_error": "On compounds with a large volume per atom in our tests, it missed measured formation enthalpies by 0.06 eV per atom and volumes by 1.7% on average. Its competing phases and elements may have used any of our builds. Put on one zero, their energies agreed within 0.13 meV per atom in nine of ten, but about one magnetic run in fifty ended in another state."}}, "run_times": {"relaxation_and_ground_state": ["The learned potential PET-MAD, first guess at the structure, which DFT may not use (9 atoms): 11 s on 4 vCPUs (Intel Xeon).", "r²SCAN+rVV10 single point, 2 runs (9 atoms, 3×3×3 k-mesh): 8 s and 13 s (spin-polarised) on 4 vCPUs (Intel Xeon).", "r²SCAN+rVV10 relaxation (9 atoms, 3×3×3 k-mesh, 9 steps): 21 s on 4 vCPUs (Intel Xeon).", "r²SCAN+rVV10 relaxation (9 atoms, 5×5×5 k-mesh, 2 steps): 6 s on 16 vCPUs (Intel Xeon).", "r²SCAN+rVV10 single point with band energies, 3 runs (9 atoms, 3×3×3 k-mesh): from 11 s (bands at 15 k-points) to 14 s (bands at 36 k-points) on 4 vCPUs (Intel Xeon), summing to 39 s.", "r²SCAN+rVV10+SOC single point with band energies (9 atoms, 3×3×3 k-mesh, bands at 12 k-points): 13 s on 16 vCPUs (Intel Xeon).", "Together these used 11 vCPU-minutes."]}}